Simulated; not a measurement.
{"formula": "Ni2CoSbO6", "space_group": "P1", "property": "relaxed structure and formation energy", "method": {"name": "r²SCAN+U (U = 2.4 eV on Ni and 2.3 eV on Co)", "program": "dft", "known_error": "On oxides and halides with a U in our tests, it missed measured formation enthalpies by 0.03 eV per atom and volumes by 1% on average. Its competing phases and elements may have used any of our builds. Put on one zero, their energies agreed within 0.13 meV per atom in nine of ten, but about one magnetic run in fifty ended in another state."}, "notes": ["A learned potential took the relaxation's first steps, and DFT finished it. No distortion of lower symmetry was looked for, except any that an order of spins or orbitals brings, so the crystal may be unstable against one.", "The values with spin–orbit coupling rest on a further run, with no atom moved and the spins started along c. All the others leave it out.", "The hull is built from a list of measured and predicted phases of these elements, in the same method. Most of those were relaxed by a learned potential and then loosely by DFT, which in a few left the potential's cell as it was.", "The energies of the metals with a U, and of O₂, F₂ and Cl₂, each have a shift that is fitted to measured formation enthalpies.", "A label such as Ni1 counts that element's sites, in the structure's order.", "The formation energy is relative to Ni's fitted energy, Co's fitted energy, rhombohedral Sb and O₂'s fitted energy.", "Our list of phases has no other structure of this formula, so none was compared.", "Its gap is called direct or indirect in the zone of the magnetic cell, which is twice as large as the crystal's primitive cell and folds its bands.", "In our tests on oxides, the gap in r²SCAN with a U missed measured ones by 0.5 eV on average, and was about as often too wide as too narrow.", "r²SCAN+U can choose the wrong magnetic order, or give one to a crystal that really has none."], "caution": "Some of these results are doubtful; see the notes after them.", "structure": {"cell": {"a": 5.073, "b": 5.128, "c": 5.429, "alpha": 90.69, "beta": 117.16, "gamma": 119.72}, "sites": [["Ni", "1a", 0, 0, 0], ["Ni", "1a", 0.0108, 0.5026, 0.5168], ["Co", "1a", 0.5968, 0.7965, 0.3873], ["Sb", "1a", 0.6035, 0.2996, 0.9046], ["O", "1a", 0.1001, 0.4092, 0.1929], ["O", "1a", 0.1164, 0.1996, 0.7015], ["O", "1a", 0.5022, 0.9138, 0.6949], ["O", "1a", 0.5001, 0.0958, 0.1958], ["O", "1a", 0.7793, 0.699, 0.1957], ["O", "1a", 0.7861, 0.5869, 0.7043]], "relaxed_in": "r²SCAN+U (U = 2.4 eV on Ni and 2.3 eV on Co)", "before_relaxation": {"source": "a calculated one from the Alexandria database", "space_group": "P1", "cell": {"a": 5.124, "b": 5.173, "c": 5.494, "alpha": 90.79, "beta": 117.36, "gamma": 119.57}, "sites": [["Ni", "1a", 0, 0, 0], ["Ni", "1a", 0.006, 0.5009, 0.5128], ["Co", "1a", 0.5927, 0.7942, 0.3857], ["Sb", "1a", 0.5989, 0.2986, 0.8999], ["O", "1a", 0.0987, 0.4102, 0.1895], ["O", "1a", 0.1085, 0.1957, 0.6954], ["O", "1a", 0.498, 0.911, 0.6897], ["O", "1a", 0.4997, 0.0931, 0.1918], ["O", "1a", 0.7727, 0.6952, 0.1909], ["O", "1a", 0.7817, 0.5864, 0.6989]]}}, "values": {"formation_energy_eV_per_atom": -1.342, "energy_above_hull_meV_per_atom": 65, "band_gap_eV": 1.16, "gap_is_direct": false, "least_direct_gap_eV": 1.25, "density_g_per_cm3": 6.3, "volume_Å3_per_atom": 10.38, "magnetic_order": "antiferromagnetic", "kind_of_order_is_decided_in_this_method": false, "net_moment_μB_per_formula_unit": 0.0, "formation_energy_with_spin_orbit_eV_per_atom": -1.338, "band_gap_with_spin_orbit_eV": 1.14, "dimensions_of_bonding": 3, "is_polar": true, "nearest_neighbours_Å": {"Co–O": 1.87, "Sb–O": 1.95, "Ni–O": 2.01}, "neighbours": {"Ni1 and Ni2": "6 O at 2.01 to 2.19 Å [NiO₆ octahedron, angles 77 to 104°]", "Co": "6 O at 1.87 to 2.14 Å [CoO₆ octahedron, uneven bonds, angles 79 to 101°]", "Sb": "6 O at 1.95 to 2.08 Å [SbO₆ octahedron, angles 82 to 100°]", "O1, O2, O3, O4 and O6": "1 Co at 1.99 to 2.14 Å, 1 Sb at 1.95 to 2.03 Å and 2 Ni at 2.01 to 2.13 Å", "O5": "1 Co at 1.87 Å, 2 Ni at 2.04 and 2.19 Å and 1 Sb at 2.08 Å"}, "shortest_distances_of_other_pairs_Å": {"Ni–Sb": 2.81, "Ni–Co": 2.82, "Co–Sb": 3.66, "Ni–Ni": 3.67}, "lowest_mixture_of_other_formulas": [{"formula": "NiSb2O6", "space_group": "P4_2/mnm", "share_of_atoms": 0.45, "formation_energy_eV_per_atom": -1.619, "structure_is_from": "the Materials Project"}, {"formula": "Ni7O8", "space_group": "Fm-3m", "share_of_atoms": 0.25, "formation_energy_eV_per_atom": -1.166, "structure_is_from": "our own calculations"}, {"formula": "Co3O4", "space_group": "Fd-3m", "share_of_atoms": 0.233, "formation_energy_eV_per_atom": -1.309, "structure_is_from": "the Materials Project"}, {"formula": "NiO", "space_group": "Fm-3m", "share_of_atoms": 0.067, "formation_energy_eV_per_atom": -1.234, "structure_is_from": "the Materials Project"}], "energy_above_that_mixture_meV_per_atom": 65}, "notes_on_the_results": {"notes": ["Through its 6 O, Ni1 shares a face with 1 Co, edges with 3 Sb, and corners with 6 Ni (Ni–O–Ni 128 to 132°) and 3 Co. Through its 6 O, Ni2 shares a face with 1 Sb, edges with 3 Co, and corners with 6 Ni (Ni–O–Ni 128 to 132°) and 3 Sb. Through its 6 O, Co shares a face with 1 Ni, edges with 3 Ni, and corners with 3 Ni and 6 Sb. Through its 6 O, Sb shares a face with 1 Ni, edges with 3 Ni, and corners with 3 Ni and 6 Co.", "Occupations of the d shells' natural orbitals, out of 1 for each spin, with U = 2.3 eV on Co and 2.4 eV on Ni: Ni1, majority 1.00 × 3, 0.99, 0.98 and minority 1.00, 0.99 × 2, 0.16, 0.15; Ni2, majority 1.00 × 4, 0.99 and minority 0.99 × 3, 0.15, 0.14; Co, majority 1.00 × 3, 0.99 × 2 and minority 1.00, 0.40, 0.21, 0.15, 0.13.", "The electrons with a U may settle in several states, and this is the lowest that a search found in this cell."]}, "run_times": {"relaxation_and_ground_state": ["The learned potential PET-OMat, first guess at the structure, which DFT may not use (10 atoms): 11 s on 4 vCPUs (AMD EPYC).", "r²SCAN+U single point, 6 runs: from 20 s (10 atoms, 210 k-points, light settings) to 47 s (10 atoms, 108 k-points, spin-polarised) on 4 vCPUs (AMD EPYC), summing to 3.0 min.", "r²SCAN+U single point, 41 runs (spin-polarised): from 15 s (10 atoms, 210 k-points, light settings) to 54 s (20 atoms, 192 k-points) on 16 vCPUs (AMD EPYC), summing to 16 min.", "r²SCAN+U search for the lowest filling of the orbitals, 2 runs (spin-polarised, light settings): 1.8 min (20 atoms, 18 k-points) and 1.9 min (10 atoms, 3×3×3 k-mesh) on 4 vCPUs (AMD EPYC).", "r²SCAN+U relaxation, 9 runs (spin-polarised): from 41 s (10 atoms, 384 k-points, 2 steps) to 89 s (20 atoms, 90 k-points, 9 steps) on 16 vCPUs (AMD EPYC), summing to 9.7 min.", "r²SCAN+U single point with band energies, 3 runs (20 atoms, spin-polarised): from 14 s (32 k-points, bands at 13 k-points) to 68 s (192 k-points, bands at 132 k-points) on 16 vCPUs (AMD EPYC), summing to 2.1 min.", "r²SCAN+U+SOC single point with band energies (20 atoms, 32 k-points, bands at 13 k-points): 53 s on 16 vCPUs (AMD EPYC).", "Together these used 8.2 vCPU-hours."]}}